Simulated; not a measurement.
{"formula": "Zr5Ge3N", "space_group": "P6_3/mcm", "property": "optical response and colour of a metal", "method": {"name": "r²SCAN", "program": "dft", "known_error": "In our tests on 21 metals, its reflectance near 633 nm missed the measured one by 4 percentage points in the median, but by 19 to 28 in copper, TiN and AuAl₂, and in an earlier test by 38 in VN."}, "notes": ["The spectrum is that of independent particles, without local fields or spin–orbit coupling. The free electrons' damping isn't calculated, but taken as 0.1 eV. The transitions between bands are smeared by 0.1 eV, and their lifetimes, which would smooth peaks and dips, are left out.", "A reflectance is a flat surface's at normal incidence, and the colour is that of its mirror reflection in daylight. They and ε are means over polarisations. The film is free-standing and has that mean ε, and the sunlight is AM1.5G. The sphere is far smaller than the wavelength, and a value for a range is a mean over photon energy.", "The lowest plasmon is taken as the first energy at which ε₁ rises through zero with an ε₂ under 2, or under 5 if that zero is sharp. The strongest peak of energy loss can lie far higher. Over 8 eV ε₁ often grazes zero, so the plasmon can be many eV wide, and another zero could have counted. Its energy hasn't been tested against measurement."], "values": {"unscreened_plasma_energy_of_free_electrons_eV": 2.65, "least_unscreened_plasma_energy_over_polarisations_eV": 2.17, "polarisation_of_plasmon_and_onset": "along c", "lowest_plasmon_eV": 17.75, "interband_onset_eV": null, "reflectance_percent": {"450 nm": 46, "550 nm": 45, "633 nm": 48, "650 nm": 47}, "permittivity_at_633_nm": {"ε1": 9.8, "ε2": 19}, "interband_ε2": {"0.5 eV": 39, "0.75 eV": 32, "1 eV": 25, "1.25 eV": 19, "1.5 eV": 16, "2 eV": 19, "3 eV": 17, "5 eV": 14}, "colour_CIELAB": {"L*": 74, "a*": 2, "b*": 0, "C*": 2}, "sunlight_absorbed_by_an_opaque_piece_percent": 51, "daylight_through_a_10_nm_film_percent": 25, "width_of_hyperbolic_range_eV": 0.0, "absorption_of_a_small_sphere_in_water_um2_per_um3": {"400 to 700 nm": 11, "700 to 1350 nm": 5.6}, "mean_interband_ε2_from_800_to_2500_nm": 25}, "structure": {"cell": {"a": 7.997, "c": 5.66}, "sites": [["Zr", "4d", "1/3", "2/3", 0], ["Zr", "6g", 0.2317, 0, 0.25], ["Ge", "6g", 0.596, 0, 0.25], ["N", "2b", 0, 0, 0]], "relaxed_in": "r²SCAN", "starting_structure": "a guess, made by putting other elements into another crystal's structure, and relaxing or resizing it with learned potentials"}, "ground_state": {"method": "r²SCAN", "program": "dft", "energy_above_hull_meV_per_atom": 0, "magnetic_order": "none"}, "notes_on_the_results": {"notes": ["The free electrons' plasma energy is 2.65 eV (2.2 across c and 3.4 along c). The plasmon is given for light polarised along c, where the crystal conducts best. That polarisation's ε₁ first rises through zero at 1.29 eV, but with an ε₂ of 13 that is too damped to count as a plasmon. The lowest zero that is sharp, or has little loss, is the plasmon at 17.75 eV.", "For light polarised along c, the ε₂ of the transitions between bands is already over 1 at 0.3 eV, the lowest energy that is looked at, so no onset is given. A clear window, in which it stays under 1 just above the plasmon, is looked for only where the plasmon lies under 5 eV.", "At 633 nm, depending on the polarisation, it reflects 46% across c and 51% along c, a contrast of 4 points by the unrounded values.", "The absorption of a small sphere of it in water has no strong, clear peak between 0.5 and 5 eV, but rises to 34 μm² per μm³ by 5 eV. The sphere's plasmon needs ε₁ near −3.5 and a small ε₂.", "From 0.60 eV to 1.29 eV, ε₁ is negative for one polarisation and positive for another, and that is the widest of several such stretches. But to count as hyperbolic it has to be larger in size than ε₂ in both, and no such range is 0.05 eV wide. Within that stretch it comes nearest at 1.12 eV, where ε is 9.7 + 23i across c and −8.0 + 22i along c."]}, "run_times": {"this_property": ["r²SCAN single point with independent-particle optics (18 atoms, 288 k-points, 143 empty bands): 88 min on 16 vCPUs (AMD EPYC)."]}}